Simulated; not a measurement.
{"formula": "YbHfIr2", "space_group": "P4/mmm", "property": "Bader charges", "method": {"name": "r²SCAN, with Bader's analysis of the density", "program": "our DFT code", "known_error": "In our tests on over 100 crystals, our DFT code's and VASP's mean charges of an element differed by 0.01 e in the median, and by about 0.3 e at most, in perchlorates, where our DFT code's match a calculation with all the electrons."}, "notes": ["A Bader charge is not an oxidation state: in a salt it's usually smaller, and in an alloy it also counts how the atoms share the space.", "Our own script averages the atoms' charges, and gives any maximum of the density on a bond between two like atoms of a non-metal or metalloid to those atoms.", "The values leave out spin–orbit coupling.", "The remaining notes are on the crystal's structure and ground state.", "r²SCAN binds trivalent Yb too weakly, by about 0.6 eV for each Yb atom beyond its usual error, and divalent YbCl₂ by 0.4, in our tests against measurement. It also puts Yb's filled 4f levels too high, which narrows the gap of a compound of divalent Yb or closes it.", "r²SCAN can give a metal moments that are too large, or that the real one lacks, and can choose the wrong order."], "caution": "Some of these results are doubtful; see the notes after them.", "values": {"mean_charges_e": null}, "structure": {"cell": {"a": 3.21, "c": 7.113}, "sites": [["Yb", "1a", 0, 0, 0], ["Hf", "1b", 0, 0, 0.5], ["Ir", "2h", 0.5, 0.5, 0.2774]], "relaxed_in": "r²SCAN", "starting_structure": "a guess, made by putting other elements into another crystal's structure, and relaxing or resizing it with learned potentials"}, "ground_state": {"method": "r²SCAN", "program": "our DFT code", "energy_above_hull_meV_per_atom": 0, "magnetic_order": "ferromagnetic", "kind_of_order_is_decided_in_this_method": false}, "notes_on_the_results": {"notes": ["A run for this analysis departs from the ground state's: a moment differs by 0.84 μB. So one of the two isn't converged, or they are in different states. For that reason its figures, which follow, don't count as the crystal's values.", "Bader charges, in e, as each element's mean: Yb +1.41, Hf +1.82 and Ir −1.62.", "The atoms' regions have mean volumes, in Å³, of: Yb 14.3, Hf 11.8 and Ir 23.6.", "The remaining notes are on the crystal's structure and ground state.", "The magnetic order is undecided, since the lowest states are too close to rank with confidence.", "Spin–orbit coupling takes the ground state's density of states at the Fermi level from 1.09 to 1.39 per eV per atom. So large a change may come from a sharp peak, and is then unreliable."]}, "run_times": {"this_property": ["Our DFT code, r²SCAN single point with Bader charges (4 atoms, 2,880 k-points, spin-polarised): 3.0 min on 4 vCPUs (Intel Xeon)."]}}